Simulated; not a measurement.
{"formula": "CaV3O8", "space_group": "C2/m", "property": "band gap", "method": {"name": "HSE06, without phonons or spin–orbit coupling", "program": "dft", "known_error": "In our tests on seven magnetic oxides of Ti or V, HSE06's gap was 0.9 to 2.2 eV wider than the measured one."}, "notes": ["The least direct gap is taken within one spin.", "HSE06's band edges were sought on its k-mesh, at points where the ground state's bands lie at or near their edges, and where its own levels pointed to a narrower gap. So a place that symmetry doesn't fix is usually taken from those bands, and is only rough.", "HSE06 can hold up moments and open a false gap in a compound that is really a metal, as many with one d electron or a mixed valence are.", "Coordinates of k are in the reciprocal axes of the conventional cell.", "The remaining notes are on the crystal's structure and ground state.", "r²SCAN+U can choose the wrong magnetic order, or give one to a crystal that really has none.", "A U can give moments to a compound with one d electron that really has none, as it does the metal SrVO₃, and VO₂, whose ions really pair."], "caution": "The crystal's structure or ground state is in some doubt; see the notes after the results.", "structure": {"cell": {"a": 8.386, "b": 5.614, "c": 6.781, "beta": 90.92}, "sites": [["Ca", "2a", 0, 0, 0], ["V", "2c", 0, 0, 0.5], ["V", "4i", 0.363, 0, 0.726], ["O", "4i", 0.2173, 0, 0.5434], ["O", "4i", 0.2795, 0, 0.9426], ["O", "8j", 0.0237, 0.2402, 0.2903]], "relaxed_in": "r²SCAN+U (U = 1 eV on V)", "starting_structure": "a calculated one from the Open Quantum Materials Database"}, "values": {"band_gap_eV": 2.42, "gap_type": "indirect", "valence_top_at": "near k = (1, 0.2, −0.5)", "conduction_bottom_at": "Γ", "least_direct_gap_eV": 2.63, "least_direct_gap_at": "zone-boundary point k = (0, 0, 0.5)", "sizes_of_the_largest_moments_within_atomic_spheres_μB": {"V": 0.78}}, "ground_state": {"method": "r²SCAN+U", "program": "dft", "energy_above_hull_meV_per_atom": 16, "band_gap_eV": 0.95, "magnetic_order": "ferromagnetic", "kind_of_order_is_decided_in_this_method": false}, "notes_on_the_results": {"notes": ["Both edges belong to the majority spin.", "The remaining notes are on the crystal's structure and ground state.", "Learned potentials relaxed some other structures of this formula and put them higher, and DFT didn't calculate them, so one may still be lower.", "The magnetic order is undecided, since the lowest states are too close to rank with confidence.", "The gap depends on the order: in r²SCAN+U and on the same k-points, another state, with opposed spins and no net moment, has a gap that is 0.21 eV wider."]}, "run_times": {"this_property": ["HSE06 single point with band energies (12 atoms, 48 k-points, bands at 3 k-points, spin-polarised): 95 s on 16 vCPUs (Intel Xeon)."]}}